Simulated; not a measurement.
{"formula": "Ta2C", "space_group": "P-3m1", "property": "relaxed structure and ground state", "method": {"name": "r²SCAN+D3", "program": "dft", "in_general": "The crystal is relaxed with density functional theory in a plane-wave PAW code, using r²SCAN+D3, with spin. That is r²SCAN, a meta-GGA functional, with the D3(BJ) correction for dispersion forces. DFT starts from a learned potential's guess (PET-MAD or PET-OMat) where that lies near the starting structure, and from the starting structure too where the guess goes far. A few collinear magnetic orders are tried wherever a moment survives, and the relaxation keeps the starting symmetry unless such an order lowers it. All this is at 0 K, for perfectly ordered crystals, without zero-point energy, spin–orbit coupling or a Hubbard U. D3 adds an attraction between pairs of atoms, whose strength goes by their elements and their numbers of neighbours. It is used with Becke–Johnson damping and without its three-body term. D4 has one, but its pair terms differ too, since they depend on charges and have other fitted numbers. In the binding between layers, chains or molecules, that difference outweighed the triples in about half of 38 crystals that we compared. For some elements the pairs' strength can change abruptly with the number of neighbours, which put steps of up to 75 meV per atom in the energies of their measured crystals as we scaled the cells. Such steps turned up with Cr, Mn, Fe, Co, Ni, Ge, Mo, Tc, Ru, Pd, In, Sn, W, Re, Tl and Pb, though seldom with some of them."}, "values": {"volume_Å3_per_atom": 13.66, "density_g_per_cm3": 15.15, "formation_energy_eV_per_atom": -0.706, "band_gap_eV": 0.0, "magnetic_order": "none"}, "structure": {"cell": {"a": 3.099, "c": 4.926}, "sites": [["Ta", "2d", "1/3", "2/3", 0.254], ["C", "1a", 0, 0, 0]], "relaxed_in": "r²SCAN+D3", "starting_structure": "a measured one from the Crystallography Open Database", "before_relaxation": {"space_group": "P-3m1", "cell": {"a": 3.106, "c": 4.946}, "sites": [["Ta", "2d", "1/3", "2/3", 0.252], ["C", "1a", 0, 0, 0]]}}, "measured": ["Measured at an unlisted temperature: a = 3.106 Å and c = 4.946 Å (Zeitschrift für Kristallographie - New Crystal Structures 216, 329, 2001; COD 8101059). The relaxed volume is 0.8% smaller. In the measured cell, the relaxed fractional coordinates put every atom within 0.01 Å of its measured place."], "notes_on_the_results": {"notes": ["Relaxed Ta₂C: space group P-3m1, 3 atoms in the primitive cell, 13.66 Å³ per atom, 15.15 g/cm³", "Neighbours: Ta has 3 C at 2.18 Å and 12 Ta (3 at 3.01, 3 at 3.08 and 6 at 3.10 Å). C has 6 Ta at 2.18 Å [CTa₆ octahedron].", "Formation energy: −0.706 eV per atom, from bcc Ta (space group Im-3m) and graphite (space group P6_3/mmc).", "Magnetism: no moments. No lower state came from starting with parallel spins.", "Band gap (r²SCAN+D3): none, so it is a metal. Its electrons could fill whole bands, but these overlap the next by at least 0.85 eV. The density of states at the Fermi level, averaged over about 0.1 eV, is 0.21 per eV per atom."]}, "run_times": {"this_calculation": ["r²SCAN+D3 single point, 4 runs (3 atoms): from 4 s (847 k-points, light settings) to 6 s (847 k-points, spin-polarised, light settings) on 4 vCPUs (Intel Xeon), summing to 21 s.", "r²SCAN+D3 relaxation (3 atoms, 1,125 k-points, 6 steps): 10 s on 4 vCPUs (Intel Xeon).", "r²SCAN+D3 relaxation (3 atoms, 6,174 k-points, 5 steps): 9 s on 16 vCPUs (AMD EPYC).", "r²SCAN+D3 single point with band energies (3 atoms, 1,352 k-points, bands at 540 k-points): 13 s on 4 vCPUs (Intel Xeon).", "s-dftd3, D3 dispersion energies at several volumes (3 atoms): 2 s on 4 vCPUs (Intel Xeon).", "Together these used 5.5 vCPU-minutes."]}}